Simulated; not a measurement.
{"formula": "CaGe2O5", "space_group": "Pbam", "property": "point defect", "of": {"defect": "interstitial H"}, "method": {"name": "DD-RSH-CAM supercell at one k-point, with the atoms held where r²SCAN left them after a search in PBEsol, and corrected for its size", "program": "VASP 6.6.1, with our DFT code for the band gap and the permittivities, and pydefect 0.10.1 for the correction", "known_error": "Hydrogen's levels were 0.13 eV from measured ones on average in eight semiconductors, though in wide gaps it came out deep where a shallow state is also seen."}, "notes": ["Charges from +1 to −1 were calculated, in a supercell of 128 atoms whose images lie 11.4 Å apart. There, at one mean-value k-point, away from Γ, VASP relaxed eleven defect structures with PBEsol, and then, with r²SCAN, the best at each charge that the defect held. A relaxation stops, often at its first step in the second functional, once it is predicted to gain under 4 meV more in the first or 8 meV in the second, and that gain is counted. One that runs out of steps may have up to 50 meV left. The size correction (after Kumagai and Oba) uses a static permittivity of 9.2 to 10.8 by axis.", "VASP then ran DD-RSH-CAM on four of the defect's structures and on the perfect cell, with the atoms held. Those are the states that were stable in r²SCAN or might become so, and the hybrid hasn't tested any other charge. The valence-band top is the perfect cell's highest level, moved by r²SCAN's step from its k-point to the true top, and the gap of 6.4 eV is DD-RSH-CAM's by our DFT code. DD-RSH-CAM's share of exact exchange falls from 100% at short range to 27% at long range, which is the inverse of the crystal's electronic permittivity, and is half way between at 0.3 Å.", "Only its likeliest places were calculated, so a lower one may have been missed. Only the nearest neighbours are listed, so longer bonds may be left out.", "In our tests on nine oxides of Zn, Cd or main-group metals, DD-RSH-CAM's gap was always wider than the measured one, by 0.7 eV on average. So this gap may be too wide, and levels may lie nearer one edge or both than is given.", "The remaining notes are on the crystal's structure and ground state.", "The measured crystal that matches it was made under high pressure, and may be only metastable at normal pressure.", "The gap in r²SCAN is typically 20 to 30% too narrow, by our tests."], "structure": {"cell": {"a": 7.314, "b": 8.294, "c": 5.722}, "sites": [["Ca", "4g", 0.1352, 0.3337, 0], ["Ge", "4e", 0, 0, 0.2466], ["Ge", "4h", 0.1086, 0.6458, 0.5], ["O", "4f", 0, 0.5, 0.2918], ["O", "4g", 0.1573, 0.0552, 0], ["O", "4h", 0.1567, 0.0719, 0.5], ["O", "8i", 0.1057, 0.7926, 0.2602]], "relaxed_in": "r²SCAN", "starting_structure": "a measured one from the Crystallography Open Database"}, "values": {"host_band_gap_eV": 6.44, "stable_charges": [1, -1], "transition_levels": [{"charges": "+1/-1", "above_valence_band_eV": 5.22, "below_conduction_band_eV": 1.22}]}, "ground_state": {"method": "r²SCAN", "program": "our DFT code", "energy_above_hull_meV_per_atom": 0, "magnetic_order": "none"}, "notes_on_the_results": {"notes": ["As the Fermi level rises through the gap, the defect's charge goes from +1 to −1. (+1/−1) lies 5.22 eV above the valence-band top and 1.22 eV below the conduction-band bottom. It takes more than one electron at once (negative U), and there the charge 0 lies 1.15 eV higher.", "Counting from the valence-band top, the study from r²SCAN's energies, in HSE06's gap of 4.9 eV, has (+1/−1) at 4.01 eV. That puts (+1/−1) 0.87 eV below HSE06's conduction-band bottom.", "At a charge of +1, it has 1 O at 0.99 Å. At a charge of −1, it has 1 Ge at 1.53 Å."]}, "run_times": {"this_property": ["Our DFT code, r²SCAN DFPT permittivity and Born charges with their ground state (32 atoms, 24 k-points, further k-points of its own for the field's response): 35 s on 16 vCPUs (AMD EPYC).", "Our DFT code, RPA@r²SCAN dielectric matrix at one q-point with its ground state (32 atoms, 2 k-points, 1,448 empty bands, 150 eV screening cutoff): 47 s on 16 vCPUs (AMD EPYC).", "Our DFT code, DD-RSH-CAM single point (32 atoms, 16 k-points): 86 s on 16 vCPUs (AMD EPYC).", "Our DFT code, DD-RSH-CAM's screened stand-in single point with band energies (32 atoms, 16 k-points, bands at 1 k-point): 89 s on 16 vCPUs (AMD EPYC).", "Our DFT code, r²SCAN single point (32 atoms, 24 k-points): 15 s on 4 vCPUs (AMD EPYC).", "Our DFT code, HSE06 single point with band energies (32 atoms, 16 k-points, bands at 1 k-point): 75 s on 16 vCPUs (AMD EPYC).", "Our DFT code, r²SCAN single point with band energies (32 atoms, 60 k-points, bands at 4 k-points): 20 s on 4 vCPUs (AMD EPYC).", "Our DFT code, r²SCAN DFPT Γ-point phonons, permittivity and Born charges with their ground state (32 atoms, 24 k-points, further k-points of its own for the field's response): 90 s on 16 vCPUs (AMD EPYC).", "pydefect, finite-size charge corrections, 20 runs: 2 to 4 s each on 4 vCPUs, summing to 47 s.", "Its runs, timed or not, include those on the perfect crystal, and the semilocal search for the defect's structures."]}}